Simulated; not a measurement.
{"formula": "LiNi(SO4)F", "space_group": "P-1", "property": "magnetic ordering temperature, exchange couplings and magnons", "method": {"name": "r²SCAN+U (U = 2.4 eV on Ni) fit to collinear orders' energies, with a classical Monte Carlo", "program": "The DFT code and UppASD 6.0.2", "known_error": "On oxides and fluorides with a U it was mostly too low, and came within a quarter of the measured ordering temperature for 7 of 9 in our first test but only 1 of 11 in a second, where it gave 0.1 to 2 times the measured one, and it was far too high for a ferromagnetic iodide."}, "notes": ["The couplings are from the energies of collinear orders, with the relaxed crystal held. 14 runs were made, in cells of up to 32 atoms. The k-meshes have 30 to 60 points.", "The magnons are from linear spin-wave theory without anisotropy.", "The Curie–Weiss temperature is much rougher than an ordering temperature, and can have the wrong sign where couplings compete.", "A coupling's neighbours are the number of such pairs that an atom of its first site has, on average.", "With the same couplings, quantum spins S would have mean-field and Curie–Weiss temperatures (S + 1)/S times as large as these classical ones.", "With a U the couplings and magnons may still be too strong. Classical spins order too low, which can hide that in the temperature.", "An element's sites are numbered as they come in the structure.", "The remaining notes are on the crystal's structure and ground state.", "In our tests on oxides of divalent Mn or Ni, the gap in r²SCAN with a U was mostly too narrow, by up to 1.8 eV.", "r²SCAN+U can choose the wrong magnetic order, or give one to a crystal that really has none."], "caution": "Some of these results are doubtful; see the notes after them.", "values": {"neel_temperature_K": 12, "mean_field_temperature_K": 30, "curie_weiss_temperature_K": -26, "model_keeps_the_order": true, "magnon_bandwidth_meV": 8.6, "fastest_magnon_speed_km_per_s": 3.4, "slowest_magnon_speed_km_per_s": 0.37, "mean_spins_with_what_they_induce_μB": {"Ni1": 2.0, "Ni2": 2.0}, "chief_couplings": [{"pair": "Ni1–Ni2", "distance_Å": 3.57, "neighbours": 2, "spins": "opposed", "J_meV": -3.05}, {"pair": "Ni1–Ni2", "distance_Å": 5.28, "neighbours": 2, "spins": "opposed", "J_meV": 0.06}, {"pair": "Ni1–Ni2", "distance_Å": 5.52, "neighbours": 2, "spins": "parallel", "J_meV": 0.1}, {"pair": "Ni1–Ni1", "distance_Å": 5.12, "neighbours": 2, "spins": "parallel", "J_meV": 0.17}, {"pair": "Ni2–Ni2", "distance_Å": 5.38, "neighbours": 2, "spins": "opposed", "J_meV": -1.22}]}, "structure": {"cell": {"a": 5.122, "b": 5.377, "c": 7.135, "alpha": 106.87, "beta": 107.74, "gamma": 98.75}, "sites": [["Li", "2i", 0.2793, 0.6451, 0.2957], ["Ni", "1a", 0, 0, 0], ["Ni", "1b", 0, 0, 0.5], ["S", "2i", 0.3239, 0.6456, 0.7531], ["O", "2i", 0.0921, 0.6507, 0.8373], ["O", "2i", 0.2849, 0.7875, 0.6006], ["O", "2i", 0.3167, 0.3619, 0.6419], ["O", "2i", 0.3977, 0.2353, 0.0746], ["F", "2i", 0.1238, 0.917, 0.2583]], "relaxed_in": "r²SCAN+U (U = 2.4 eV on Ni)", "starting_structure": "a calculated one from the Open Quantum Materials Database"}, "ground_state": {"method": "r²SCAN+U", "program": "dft", "energy_above_hull_meV_per_atom": 1, "magnetic_order": "antiferromagnetic"}, "notes_on_the_results": {"notes": ["They are fitted to E = −Σ J e·e over pairs of unit vectors, so a positive J favours parallel spins. There are 7 couplings, out to 5.5 Å, which take in those of longer bonds. Of the couplings, 2 are too small to tell from none, and taken as none. The fit misses the energies by 0.01 meV per spin, where those energies span 7.5 meV per spin.", "All of one atom's couplings add up to: Ni1 +6.52, Ni2 +8.62 meV. In such a sum each counts as positive where it favours this order. In the model, parallel spins lie 7.2 meV per spin above this order, with the structure held.", "In the model this order is stable against every small turn, so no spiral, canting or other order lies lower.", "In one direction its order has next to no stiffness, since its layers or chains are hardly coupled or since couplings cancel, and a lone layer or chain of such spins never quite orders. So the Monte Carlo's figure is only an estimate: the temperature at which the order spreads across the finite sample that was simulated, or across one of its layers. Whether and where the real crystal orders would depend on its anisotropy and on quantum fluctuations, which are left out."]}, "run_times": {"this_property": ["r²SCAN+U single point, 14 runs (spin-polarised): from 9 s (16 atoms, 60 k-points) to 17 s (32 atoms, 40 k-points) on 16 vCPUs (AMD EPYC), summing to 2.9 min.", "UppASD, classical Heisenberg Monte Carlo temperature scan with the model's ground state and spin waves (4 spins and 16 couplings per cell, supercells of some thousands of spins): 18 s on 16 vCPUs (Intel Xeon).", "Together these used 51 vCPU-minutes."]}}